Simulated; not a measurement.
{"formula": "Nb", "space_group": "Im-3m", "property": "plasma frequency and Fermi velocity", "method": {"name": "r²SCAN", "program": "The DFT code and BoltzTraP2 26.3.1", "known_error": "In our tests on 28 metals, its plasma frequencies missed the measured ones by 13% in the median and were mostly too high, most of all in the magnets Fe and FeSn, at 1.7 and 2.6 times the measured."}, "notes": ["BoltzTraP2 interpolated the bands from 364 irreducible k-points. The sums over the Fermi surface are at 300 K, without spin–orbit coupling. The plasma frequency is Drude's, unscreened. All electrons are taken to have one mean free path λ, which isn't calculated. Correlations that make electrons heavier are left out."], "values": {"plasma_frequency_eV": 9.34, "rms_fermi_velocity_1e5_m_per_s": 6.58, "resistivity_times_mean_free_path_1e-16_ohm_m2": 3.96}, "measured": ["The measured plasma energy is 10 eV, by far-infrared transmission, on a film (Perkowitz et al., Physical Review B, 1985).", "Measured: plasma energy 7.21 eV (from infrared Drude fit, optical).", "Measured: plasma energy 7.91 eV (from infrared Drude fit, optical).", "Measured: product of resistivity and mean free path 3.7 10⁻¹⁶ Ω m² (the empirical constant of Goodman and Kuhn).", "Measured: product of resistivity and mean free path 3.72 10⁻¹⁶ Ω m² (the material constant of Mayadas et al.)."], "structure": {"cell": {"a": 3.302}, "sites": [["Nb", "2a", 0, 0, 0]], "relaxed_in": "r²SCAN", "starting_structure": "a measured one from the Crystallography Open Database"}, "ground_state": {"method": "r²SCAN", "program": "dft", "energy_above_hull_meV_per_atom": 0, "magnetic_order": "none"}, "run_times": {"this_property": ["r²SCAN single point with band energies, 3 runs (1 atom, 14×14×14 k-mesh): from 1 s (bands at 145 k-points) to 3 s (bands at 364 k-points) on 4 vCPUs (AMD EPYC), summing to 5 s.", "BoltzTraP2, band interpolation and Boltzmann transport, 2 runs (1 atom, 3 bands): 8 s (145 irreducible k-points) and 9 s (364 irreducible k-points) on 4 vCPUs (Intel Xeon).", "Together these used 88 vCPU-seconds."]}}